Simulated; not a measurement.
{"film": "amorphous In–Zn oxide (In:Zn = 1:1)", "defect": "an oxygen vacancy", "method": "Plane-wave PAW DFT in VASP 6.6.1, with the potentials In_d, Ga_d_GW, Zn, O and H, at 450 eV, in a periodic amorphous cell of about 72 metal atoms, made self-consistent at the one k-point (¼, ¼, ¼). Each run begins with a rough one in PBEsol, which in a charged cell gives a BRMIX warning, as it starts from neutral atoms. Every run is a single point at a structure that r²SCAN relaxed in our DFT code, in a cell that a learned potential had quenched. A defect's structure is a minimum from a search about one site. It needn't be the lowest there, nor its charge the stable one. The cell has one defect for about 100 O, and a uniform background cancels any charge. Its O are matched to the perfect film's by the least movement, which also names any vacant site, and a distance from the defect is from the nearest of that site and its H. r²SCAN and LAK are meta-GGAs, and HSE06 is a screened hybrid. A shift is a core electron's binding energy, as XPS sees it, less its element's mean in the perfect cell. An initial-state shift has no hole, and is that of the depth of r²SCAN's 1s level, for the metals too. A shift with the hole comes from the cost in total energy of taking an electron from one atom's O 1s, In 3d, Ga 2p or Zn 2p shell and out of the cell, while the valence electrons relax, without spin, and the atoms and the other core electrons are held. That cost less the 1s level's depth is set against its mean over eight O, or two atoms of that metal, drawn at random from the perfect cell, and the difference is added to the initial-state shift. A defect's cell is aligned with the perfect one on the levels of the half of the atoms that lie furthest from the defect. The atoms described are any hydroxyl's O, the nearest metal to any H on metal and, where electrons are trapped, the nearby metal or pair of metals whose spheres gain most s electrons in r²SCAN. Beside an H, those must also match the metals that hold the electrons in our DFT code. If that leaves no O or no metal, the most changed one is added, which is that within 4 Å whose 1s level the defect moves most, up or down. In, Ga and Zn count as bonded to O within 2.65, 2.35 and 2.5 Å, and to H within 2.45, 2.2 and 2.25, and H to O within 1.3.", "film's_making": "The film is modelled by 7 cubic, periodic and stoichiometric cells of 162 atoms, with no surface and no hydrogen of their own. A learned potential cooled each from a melt, at 10 K/ps from 1,900 to 700 K, at no pressure. 5 more of this film's cells were dropped for beginning to crystallise. r²SCAN relaxed the cells to zero pressure, though a cube keeps a shear stress of about 1 GPa, and aged them: it put a vacancy (neutral, and +2) or a proton at each O, or a hydride beside each metal atom, relaxed, undid that and relaxed again, and kept any form that was over 0.04 eV lower with no O–O or metal–metal bond. A wider search can still find lower ones. A sputtered or ALD film isn't made so, and its structure may differ.", "known_errors": "An initial-state shift can have the wrong sign beside a defect: in our first 450 or so defects, r²SCAN's hole added 0.4 to 1.0 eV at a hydroxyl, and took 0.3 to 1.0 eV from a metal with trapped electrons, 0.2 ± 0.1 from a hydride's metal and 0.1 ± 0.2 from an O beside a vacancy. Beside a charged defect that was alone, with no free carriers, the shifts would be roughly 0.2 eV higher for each positive charge and lower for each negative one, which can be 100% of them, and that isn't added. The few drawn atoms leave the zero of the shifts with a hole unsure by about 0.04 eV, or 8% of a shift of 0.5 eV. In five defects' cells, a cutoff of 600 eV or four k-points moved r²SCAN's shifts by at most 0.01 eV, or 2% of their mean size. Between gases, such shifts were within about 5% of those of PySCF with all electrons, though each metal had only two or three gases. No larger cell was tried, and no second code has repeated a film.", "lab_check": "Against hydroxyls' measured O 1s shifts in eight crystalline hydroxides and oxyhydroxides, r²SCAN's were 14% (0.16 eV) off on average, mostly too small, which passes our bar of 25%. LAK's and HSE06's were 12% off. In amorphous InGaZnO₄, ZnGa₂O₄ and ZnAl₂O₄, seven separations of O 1s from a metal's line, less the same in that metal's own oxide, were 92% (0.23 eV) off in r²SCAN, which misses that bar, though the sources themselves scatter by 0.1 to 0.3 eV. The shifts of metal–metal bonds in GaSe and InSe had the right sign and were 33% too small, but are too few for a test. No shift at a vacancy or a hydride was checked.", "series": "XPS shifts: oxygen vacancies in amorphous In–Zn oxide (In:Zn = 1:1)", "cell": {"name": "cell 7, site 151", "atoms_with_no_defect": "In36 Zn36 O90", "side_Å": 12.81, "film's_density_g/cm³": 6.32}, "charge": "+2", "metals_about_the_vacant_site_in_the_perfect_film": "InZn3", "atoms_within_4_Å_of_the_defect_or_described_below,_by_their_numbers_in_this_cell,_xyz_in_Å": "the vacant site: 0.00 0.00 0.00; In 23: 1.28 -0.60 1.32; O 105: -0.74 -0.95 1.59; Zn 46: -2.11 -0.41 0.15; O 84: -2.12 1.34 -0.71; Zn 47: 0.14 -2.19 -1.42; O 76: 2.61 0.41 0.03; Zn 59: 0.13 2.37 1.91; O 143: 1.39 0.91 2.71; Zn 41: 2.71 -0.16 -1.84; O 158: 0.22 -3.30 0.08; O 107: -0.66 -1.62 -2.95; O 137: -2.67 -2.18 -0.18; O 104: 0.70 2.98 -1.63; O 150: 2.01 -1.98 -2.10; O 101: 2.67 -2.10 1.12; O 155: -3.23 0.38 1.71; O 142: -1.28 3.31 0.98; In 15: -1.77 -0.04 3.26; In 26: -1.34 3.32 -1.28; Zn 67: -2.88 2.24 1.11; O 148: 1.60 3.32 1.10; In 31: -1.59 -3.36 1.13; Zn 61: 3.16 2.35 0.27", "about_this_form": ["A wider search in r²SCAN has since found a lower form at this site and charge.", "The film doesn't go back once this defect is undone, so its changes include a lasting rearrangement."], "atoms": [{"line": "O 1s of atom 84", "is": "the most changed O within 4 Å", "neighbours_(and_how_many_O_each_metal_has)": "Zn at 1.93 Å (4 O), Zn at 1.95 Å (4 O), Zn at 2.17 Å (4 O), In at 2.20 Å (5 O)", "from_the_defect_Å": 2.61, "in_the_perfect_film": "Zn at 1.89 Å (4 O), Zn at 1.96 Å (4 O), In at 2.11 Å (5 O)", "moved_from_there_Å": 0.68, "initial-state_shift_in_r²SCAN_eV": 0.17, "of_which_the_change_from_the_perfect_film_eV": 0.67, "shift_with_the_hole_eV": {"r²SCAN": 0.17, "LAK": 0.18, "HSE06": 0.17}}, {"line": "Zn 2p of atom 47", "is": "the most changed metal within 4 Å", "neighbours": "O at 1.82, 1.86 and 2.00 Å; nearest metal Zn at 2.81 Å", "from_the_defect_Å": 2.62, "in_the_perfect_film": "O at 1.88, 1.97, 2.03 and 2.10 Å; nearest metal Zn at 2.89 Å", "moved_from_there_Å": 0.57, "initial-state_shift_in_r²SCAN_eV": 0.97, "of_which_the_change_from_the_perfect_film_eV": 0.92, "shift_with_the_hole_eV": {"r²SCAN": 0.6, "LAK": 0.6, "HSE06": 0.62}}], "other_atoms_within_4_Å": {"columns": "the atom (and its neighbours), its distance from the defect in Å, its initial-state shift in r²SCAN, and the change in that from the perfect film, in eV", "rows": ["In 23 (4 O, was 5 O) 1.94 0.61 0.65", "O 105 (In3Zn) 2.00 0.75 0.30", "Zn 46 (4 O) 2.16 0.42 0.40", "O 76 (In2Zn2) 2.64 0.27 0.53", "Zn 59 (4 O) 3.05 0.49 0.34", "O 143 (InZn3, was InZn2) 3.17 0.44 0.47", "Zn 41 (4 O) 3.28 0.07 0.07", "O 158 (InZn2) 3.30 0.06 0.42", "O 107 (InZn2) 3.43 -0.38 0.09", "O 137 (In2Zn) 3.46 -0.38 0.27", "O 104 (In2Zn, was In2Zn2) 3.47 -0.25 -0.38", "O 150 (Zn4) 3.52 0.09 0.16", "O 101 (In2Zn2) 3.58 0.54 0.22", "O 155 (In2Zn2) 3.67 0.50 0.08", "O 142 (In2Zn2) 3.68 -0.01 0.21", "In 15 (5 O) 3.71 0.42 0.04", "In 26 (5 O) 3.80 0.07 0.09", "Zn 67 (4 O) 3.81 0.21 0.30", "O 148 (InZn3) 3.84 -0.32 -0.02", "In 31 (6 O) 3.89 -0.11 0.27", "Zn 61 (4 O) 3.94 0.01 0.15"]}, "initial-state_shifts_in_r²SCAN_of_the_cell's_89_O": {"mean_change_from_the_perfect_film_of_the_13_within_4_Å_eV": 0.23, "greatest_eV": {"here": 0.75, "at_the_same_sites_in_the_perfect_film": 0.75}, "number_over_+0.8_eV": {"here": 0, "at_the_same_sites_in_the_perfect_film": 0}}, "rough_addition_to_the_shifts_beside_the_defect_if_it_were_alone,_with_no_background_or_free_carriers,_as_a_point_charge_in_the_film's_calculated_static_permittivity_eV": 0.36, "mean_seconds_for_one_hole_on_16_vCPUs,_with_the_last_two_starting_from_r²SCAN's_orbitals": {"the start in PBEsol": 186, "r²SCAN": 486, "LAK": 500, "HSE06": 1680}, "run_times": ["r²SCAN ground state, with core levels and field gradients, in VASP, 2 runs (161 to 162 atoms): 746 to 1,012 s each on 16 vCPUs (AMD EPYC, Intel Xeon).", "single points with a core hole in r²SCAN, then LAK, then HSE06, in VASP, 2 runs (161 atoms): 2,373 to 3,335 s each on 16 vCPUs (Intel Xeon).", "LAK ground state, with core levels and field gradients, in VASP (161 atoms): 742 s on 16 vCPUs (Intel Xeon).", "HSE06 ground state, with core levels and field gradients, in VASP (161 atoms): 1,825 s on 16 vCPUs (AMD EPYC)."]}